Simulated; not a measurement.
{"formula": "Zr5Ru6Sb", "space_group": "Immm", "property": "Mössbauer parameters", "of": {"nucleus": "121Sb"}, "method": {"name": "r²SCAN", "program": "our DFT code", "known_error": "In our tests its isomer shifts missed 16 measured ones by 0.5 mm/s on average, and its quadrupole couplings missed 83 measured ones of various elements, three of them Sb's, by 10% in the median."}, "notes": ["The parameters are for atoms at rest. Velocities are for the γ ray of 37.13 keV. The coupling is eQVzz, for the ground level's tabulated quadrupole moment Q of −543 mb (Stone, IAEA, INDC(NDS)-0833, 2021).", "The isomer shift is against InSb, from the density at the nucleus by a straight line that is fitted to the measured shifts of 16 sites. In our tests that line put InSb itself at +0.47 mm/s, and not at zero. How well it ranks similar crystals hasn't been tested.", "Spin–orbit coupling is left out, which can move the gradients at and beside Sb. In our tests it moved some heavy elements' by next to nothing, and Bi's in Bi₂Se₃ by over half."], "structure": {"cell": {"a": 4.587, "b": 6.489, "c": 13.815}, "sites": [["Zr", "2a", 0, 0, 0], ["Zr", "4i", 0, 0, 0.3372], ["Zr", "4j", 0.5, 0, 0.1685], ["Ru", "4h", 0, 0.2525, 0.5], ["Ru", "8l", 0, 0.2495, 0.1663], ["Sb", "2d", 0.5, 0, 0.5]], "relaxed_in": "r²SCAN", "starting_structure": "a guess, made by putting other elements into another crystal's structure, and relaxing or resizing it with learned potentials"}, "values": {"sites": {"Sb": {"isomer_shift_mm_per_s": 3.11, "quadrupole_coupling_mm_per_s": -1.21, "Vzz_1e21_V_per_m2": 2.75, "asymmetry": 0.34, "Vzz_axis": "along b"}}}, "ground_state": {"method": "r²SCAN", "program": "our DFT code", "energy_above_hull_meV_per_atom": 40, "magnetic_order": "none"}, "repeats": [{"of": "a Mössbauer calculation", "report": ["Mössbauer parameters of ¹²¹Sb, by VASP in r²SCAN, for the crystal at rest and without moments. Every atom is held where it was in our DFT code's calculation of the quadrupole splitting.", "Sb: quadrupole coupling eQVzz −1.21 mm/s, from Vzz = +2.76 along b and η = 0.31.", "Vzz is in 10²¹ V/m², and the coupling is for Q = −543 mb.", "Spin–orbit coupling is left out, which can move the gradients at and beside Sb.", "By ABINIT in r²SCAN, with every atom held where it was in our DFT code's calculation, the isomer shift of ¹²¹Sb is +3.08 mm/s at Sb. ABINIT freezes the core electrons, so it has a straight-line calibration of its own, which misses 16 measured sites by 0.62 mm/s on average.", "ABINIT's shift is for our DFT code's structure, and comes from a line of its own, fitted to nearly the same measured crystals. The number of sites follows from the structure, which the repeat holds, so it isn't checked."]}], "notes_on_the_results": {"notes": ["By Löwdin's projections, Sb's valence shell holds 1.45 s and 3.40 p electrons, of which the p orbital along the axis of Vzz holds 1.11 electrons, and the two across it 1.14 each on average. These counts move charge from anions to cations, so they compare only between sites with like neighbours, and to about 0.03 electron. In our tests an imbalance of under 0.2 electron followed the gradient poorly. In a few test crystals an s electron was worth about −19 mm/s of shift, and a p electron +1."]}, "run_times": {"this_property": ["Our DFT code, r²SCAN single point with electric field gradients, 2 runs (12 atoms): 11 s (480 k-points) and 17 s (960 k-points) on 16 vCPUs (AMD EPYC).", "Our DFT code, r²SCAN single point (12 atoms, 480 k-points): 15 s on 16 vCPUs (AMD EPYC).", "Together these used 11 vCPU-minutes."]}}